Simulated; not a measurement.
{"formula": "SnGeS3", "space_group": "P2_1/c", "property": "the gap and the moments in a hybrid functional", "method": {"name": "a hybrid functional, starting from the crystal as relaxed in r²SCAN+rVV10", "program": "dft", "settings": {"hybrid": "r2SCANh"}, "run_in": "r²SCANh", "as_run": ["The DFT code calculated the crystal as relaxed in r²SCAN+rVV10, with no atom moved, in r²SCANh, which has 10% exact exchange at every range, with the rest of exchange and correlation from r²SCAN."], "in_general": "Bands and any moments are made self-consistent in the hybrid from the ground state's magnetic order, with atoms held and without spin–orbit coupling. The less a crystal screens, the more exact exchange it needs. In our tests against 125 nonmagnetic solids' measured gaps, HSE06 was mostly nearer where PBE0 gave under 5 eV, which averaged 0.5 too wide. PBE0 was nearer above. Beyond 6.5 eV both fell short. The DFT code gives the levels and the moments, and our own scripts find the band edges among them."}, "notes": ["The DFT code calculated the crystal as relaxed in r²SCAN+rVV10, with no atom moved, in r²SCANh, which has 10% exact exchange at every range, with the rest of exchange and correlation from r²SCAN."], "values": {"band_gap_by_r²SCANh_in_eV": 2.19}, "structure": {"cell": {"a": 7.312, "b": 10.14, "c": 6.849, "beta": 105.2}, "sites": [["Sn", "4e", 0.1234, 0.0802, 0.2743], ["Ge", "4e", 0.3177, 0.7093, 0.4966], ["S", "4e", 0.0529, 0.6769, 0.9196], ["S", "4e", 0.2225, 0.5054, 0.415], ["S", "4e", 0.4907, 0.2159, 0.6873]], "relaxed_in": "r²SCAN+rVV10", "starting_structure": "a measured one from the Crystallography Open Database"}, "notes_on_the_results": {"notes": ["Band gap (r²SCANh): 2.19 eV, indirect, from the zone-boundary point k = (0.5, 0, 0) to Γ. The least direct gap is 2.39 eV, at a point near k = (0.28, 0, 0.03). r²SCAN+rVV10's own gap is 1.64 eV, and its least direct gap is 1.85 eV. Here k is in the reciprocal axes of the conventional cell."]}, "run_times": {"this_calculation": ["r²SCANh single point with band energies (20 atoms, 24 k-points, bands at 4 k-points): 40 s on 32 vCPUs (Intel Xeon)."]}}